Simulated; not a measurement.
{"formula": "Ga2SnI6", "space_group": "R3", "property": "refractive index and optical absorption", "method": {"name": "r²SCAN+rVV10 by independent particles, moved to HSE06's gap, without excitons, local fields, phonons or spin–orbit coupling", "program": "dft", "known_error": "In our tests on 54 crystals with direct gaps over 1.2 eV, it missed the refractive index measured below the gap by 3% on average, while Abbe numbers were about a quarter too high, and absorption near the edge was often only half the measured."}, "notes": ["Local fields would lower the index and the absorption most for light polarised perpendicular to its layers. In our tests on four layered semiconductors, that index less the one within the layers was 0.2 to 0.6 too high, so a large birefringence may be half the real one, and a small one many times too small or of the wrong sign. If p, d or f levels of I form a band edge, spin–orbit coupling mixes them, which can shrink the spread between polarisations.", "The onsets share the error of HSE06's gap. In our tests on 31 oxides and halides of Zn, Cd, Ga, In, Ge, Sn or Sb, HSE06's gap was nearly always narrower than the measured one, by 0.55 eV on average.", "Coordinates of k are in the reciprocal axes of the conventional cell.", "The remaining notes are on the crystal's structure and ground state.", "The gap of a halide in r²SCAN+rVV10 is typically 25 to 35% too narrow, by our tests.", "With spin–orbit coupling a gap in r²SCAN+rVV10 is usually too narrow, so it needn't be nearer the real one than the gap without."], "caution": "Some of these results are doubtful; see the notes after them.", "values": {"refractive_index_at_long_wavelengths": 2.35, "electronic_permittivity": 5.53, "refractive_index_at_589_nm": 2.55, "refractive_index_at_589_nm_by_polarisation": {"across c": 2.54, "along c": 2.57}, "birefringence_at_long_wavelengths": 0.019, "birefringence_at_589_nm": 0.025, "abbe_number": null, "onset_of_direct_absorption_at_1_per_μm_eV": 2.73, "onset_above_band_gap_eV": 0.09, "onset_of_direct_absorption_at_10_per_μm_eV": 3.01, "direct_absorption_at_589_nm_per_μm": 0, "efficiency_of_an_ideal_solar_cell_0.5_μm_thick_by_direct_absorption_percent": 8.1}, "structure": {"cell": {"a": 7.348, "c": 23.027}, "sites": [["Ga", "3a", 0, 0, 0], ["Ga", "3a", 0, 0, 0.1035], ["Sn", "3a", 0, 0, 0.3846], ["I", "9b", 0.0004, 0.333, 0.9604], ["I", "9b", 0.0024, 0.6676, 0.1426]], "relaxed_in": "r²SCAN+rVV10", "starting_structure": "a calculated one from the Alexandria database"}, "ground_state": {"method": "r²SCAN+rVV10", "program": "dft", "energy_above_hull_meV_per_atom": 0, "magnetic_order": "none"}, "notes_on_the_results": {"notes": ["Every transition is moved up by 0.41 eV, which makes the least direct gap 2.64 eV, as in HSE06. That is also its band gap, to within 0.02 eV.", "The transition across r²SCAN+rVV10's least direct gap, at the zone-boundary point k = (0, 0, 1.5), is allowed: its Kane energy 2|p|²/m is 1.04 eV, as a mean over polarisations (0.00 across c and 3.1 along c).", "Some polarisation reaches 1 per μm at 2.65 eV, and at 2.96 eV all of them do, a spread of 0.31 eV. By axis, it is first reached at 2.96 eV across c and 2.65 eV along c.", "Up to 10 eV, the mean ε₂, smoothed by 0.1 eV, has peaks of 10 at 4.9 eV and 4.9 at 7.3 eV.", "The mean index rises by 0.2138 from 656 to 486 nm, for an Abbe number of 7.3, which doesn't count, since the crystal absorbs at or near those wavelengths.", "Sunlight (AM1.5G) offers 4.7 mA/cm² above the band gap of 2.63 eV, of which a film 500 nm thick on a mirror, with no reflection at its front, absorbs 3.8. With only the radiative loss of a perfect absorber with that gap, a film's efficiency would be 8.1%.", "Spin–orbit coupling, which is left out, narrows the least direct gap by 0.14 eV, and may move the onsets by as much."]}, "run_times": {"this_property": ["HSE06 single point with band energies (9 atoms, 25 k-points, bands at 4 k-points): 24 s on 16 vCPUs (AMD EPYC).", "r²SCAN+rVV10 single point with independent-particle optics (9 atoms, 4×4×4 k-mesh, 132 bands, k·p interpolation between the k-points): 88 s on 4 vCPUs (Intel Xeon).", "r²SCAN+rVV10 single point with independent-particle optics (9 atoms, 4×4×4 k-mesh, 1 k-point for the optics, 20 empty bands): 79 s on 4 vCPUs (Intel Xeon).", "Together these used 18 vCPU-minutes."]}}